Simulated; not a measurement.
{"formula": "K4BiPu3S8", "space_group": "R-3m", "property": "band gap", "method": {"name": "HSE06, without phonons or spin–orbit coupling", "program": "dft", "known_error": "We have no test on such magnets, and in our tests on four magnetic dioxides of actinides HSE06 missed the measured gap by 0.3 eV on average."}, "notes": ["Whether the gap is direct is left open, since the calculated cell is nearly 4 copies of a smaller one, whose bands it folds together.", "Spin–orbit coupling, which is left out, splits a partly filled f shell, and may change this gap markedly.", "The remaining notes are on the crystal's structure and ground state.", "A partly filled 5f shell has several states in r²SCAN, and a calculation can end in one that is up to 0.1 eV per atom above the lowest, with another gap and another ranking of the magnetic orders.", "r²SCAN puts the filled 5f levels of plutonium too high and the empty ones too low, so the real gap may be much wider than r²SCAN's.", "r²SCAN+rVV10 can choose the wrong magnetic order, or give one to a crystal that really has none."], "caution": "The crystal's structure or ground state is in some doubt; see the notes after the results.", "values": {"band_gap_eV": 2.57, "gap_type": null, "least_direct_gap_eV": null, "band_gap_with_spin_orbit_eV": null}, "structure": {"cell": {"a": 8.268, "c": 21.718}, "sites": [["K", "3a", 0, 0, 0], ["K", "9e", 0.5, 0, 0], ["Bi", "3b", 0, 0, 0.5], ["Pu", "9d", 0.5, 0, 0.5], ["S", "6c", 0, 0, 0.2354], ["S", "18h", 0.1651, 0.8349, 0.0972]], "relaxed_in": "r²SCAN+rVV10", "starting_structure": "a calculated one from the Alexandria database"}, "ground_state": {"method": "r²SCAN+rVV10", "program": "dft", "energy_above_hull_meV_per_atom": 0, "band_gap_eV": 0.89, "band_gap_with_spin_orbit_eV": 0.73, "magnetic_order": "ferromagnetic", "kind_of_order_is_decided_in_this_method": false}, "notes_on_the_results": {"notes": ["HSE06 with spin–orbit coupling isn't set up here for magnets. The change that the coupling makes in r²SCAN+rVV10 would leave a gap of 2.40 eV, but what it does to this partly filled shell there needn't hold in HSE06.", "The remaining notes are on the crystal's structure and ground state.", "The ground state's moments on plutonium are the spins alone, without the orbital moments that spin–orbit coupling brings. The real moments on plutonium, and their order, may be quite different, or they may vanish.", "The magnetic order is undecided, since the lowest states are too close to rank with confidence."]}, "run_times": {"this_property": ["HSE06 single point with band energies, 2 runs (16 atoms, 16 k-points, bands at 3 k-points, spin-polarised): 3.2 to 5.5 min each on 16 vCPUs (Intel Xeon).", "PBEsol+U single point, 2 runs (16 atoms, 9 k-points, spin-polarised): 14 to 24 s each on 4 vCPUs (Intel Xeon).", "PBEsol+U search for the lowest filling of the orbitals (16 atoms, 9 k-points, spin-polarised, light settings): 87 s on 4 vCPUs (Intel Xeon).", "Together these used 2.5 vCPU-hours."]}}